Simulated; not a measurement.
{"formula": "Cu2AsS4", "space_group": "I-42m", "property": "relaxed structure and formation energy", "method": {"name": "r²SCAN", "program": "dft", "known_error": "On compounds other than oxides and halides in our tests, it missed measured formation enthalpies by 0.06 eV per atom and volumes by 1.6% on average. Its competing phases and elements may have used any of our builds. Put on one zero, their energies agreed within 0.13 meV per atom in nine of ten, but about one magnetic run in fifty ended in another state."}, "notes": ["A learned potential took the relaxation's first steps, and DFT finished it. No distortion of lower symmetry was looked for, except any that an order of spins or orbitals brings, so the crystal may be unstable against one.", "The hull is built from a list of measured and predicted phases of these elements, in the same method. Most of those were relaxed by a learned potential and then loosely by DFT, which in a few left the potential's cell as it was.", "In our tests the cohesive energies of 22 transition metals missed by 0.4 eV per atom on average, and a compound carries its elements' errors in proportion.", "The states at the Fermi level are averaged over about 0.1 eV.", "The formation energy is relative to fcc Cu, black As (not its usual form) and orthorhombic S₈.", "Our list of phases has no other structure of this formula, so none was compared."], "caution": "Some of these results are doubtful; see the notes after them.", "values": {"formation_energy_eV_per_atom": -0.19, "energy_above_hull_meV_per_atom": 73, "cohesive_energy_eV_per_atom": 3.4, "band_gap_eV": 0.0, "states_at_fermi_level_per_eV_per_atom": 0.81, "unenhanced_sommerfeld_coefficient_mJ_per_K2_per_mol_of_atoms": 1.9, "density_g_per_cm3": 3.92, "volume_Å3_per_atom": 19.98, "magnetic_order": "ferromagnetic", "kind_of_order_is_decided_in_this_method": false, "net_moment_μB_per_formula_unit": 0.64, "dimensions_of_bonding": 3, "is_polar": false, "nearest_neighbours_Å": {"As–S": 2.21, "Cu–S": 2.26}, "neighbours": {"Cu": "4 S at 2.26 Å [CuS₄ tetrahedron]", "As": "4 S at 2.21 Å [AsS₄ tetrahedron, angles 107 to 114°]", "S": "1 As at 2.21 Å and 2 Cu at 2.26 Å"}, "shortest_distances_of_other_pairs_Å": {"Cu–Cu": 3.78}, "lowest_mixture_of_other_formulas": [{"formula": "Cu9As4S12", "space_group": "R3", "share_of_atoms": 0.794, "formation_energy_eV_per_atom": -0.323, "structure_is_by_analogy": true}, {"formula": "S", "share_of_atoms": 0.167}, {"formula": "As2S3", "space_group": "P2_1/c", "share_of_atoms": 0.04, "formation_energy_eV_per_atom": -0.168, "structure_is_from": "the Materials Project"}], "energy_above_that_mixture_meV_per_atom": 73}, "structure": {"cell": {"a": 5.344, "c": 9.795}, "sites": [["Cu", "4d", 0, 0.5, 0.25], ["As", "2a", 0, 0, 0], ["S", "8i", 0.245, 0.245, 0.1229]], "relaxed_in": "r²SCAN", "before_relaxation": {"source": "a calculated one from the Alexandria database", "space_group": "I-42m", "cell": {"a": 5.409, "c": 9.858}, "sites": [["Cu", "4d", 0, 0.5, 0.25], ["As", "2a", 0, 0, 0], ["S", "8i", 0.245, 0.245, 0.1241]]}}, "notes_on_the_results": {"notes": ["Through its 4 S, Cu shares corners with 4 Cu (Cu–S–Cu 113°) and 4 As. Through its 4 S, As shares corners with 8 Cu.", "The relaxed crystal is itself among the listed phases, one from Alexandria.", "The magnetic order is undecided, since the lowest states are too close to rank with confidence. DFT often gives a metal weak moments that the real one lacks, so this one's may not be real."]}, "run_times": {"relaxation_and_ground_state": ["The learned potential PET-MAD, first guess at the structure, which DFT may not use (7 atoms): 13 s on 4 vCPUs (AMD EPYC).", "r²SCAN single point, 10 runs: from 5 s (7 atoms, 245 k-points, light settings) to 40 s (7 atoms, 9×9×9 k-mesh, spin-polarised) on 4 vCPUs, summing to 3.0 min.", "r²SCAN single point, 2 runs (14 atoms, 128 k-points, spin-polarised, light settings): 8 to 11 s each on 16 vCPUs (AMD EPYC).", "r²SCAN relaxation (7 atoms, 245 k-points, spin-polarised, 6 steps): 47 s on 4 vCPUs (AMD EPYC).", "r²SCAN single point with band energies, 2 runs (7 atoms, 9×9×9 k-mesh, spin-polarised): 26 s (bands at 11 k-points) and 39 s (bands at 153 k-points) on 4 vCPUs (Intel Xeon 6975P-C).", "r²SCAN single point with band energies (7 atoms, 9×9×9 k-mesh, bands at 14 k-points, spin-polarised): 12 s on 16 vCPUs (AMD EPYC).", "Together these used 29 vCPU-minutes."]}}